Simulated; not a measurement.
{"formula": "NiMoO4", "space_group": "P2_1/c", "property": "altermagnetism and spin splitting", "method": {"name": "r²SCAN+U (U = 2.4 eV on Ni and 2.7 eV on Mo)", "program": "dft", "known_error": "Its classing of a given order agreed with a second analysis for all 137 antiferromagnets in our tests, so it is as sure as the calculated order and structure."}, "notes": ["In the calculated order, spins are opposed in all of the Ni–Ni pairs at 3.06 Å and in none at 3.14 Å. The real crystal's pattern can be another.", "The remaining notes are on the crystal's structure and ground state.", "In our tests on oxides of divalent Mn or Ni, the gap in r²SCAN with a U was mostly too narrow, by up to 1.8 eV.", "r²SCAN+U can choose the wrong magnetic order, or give one to a crystal that really has none."], "values": {"is_altermagnet": false, "largest_spin_moment_within_a_sphere_μB": 1.7, "best_other_order_less_best_altermagnet_meV_per_magnetic_atom": -4.1}, "measured": ["Measured on NiMoO4 (C2/m): ordered moment 1.45 μB (for Ni, 1.5 K, neutron powder diffraction).", "Measured on NiMoO4 (C2/m): ordered moment 1.62 μB (for Ni, 1.5 K, neutron powder diffraction)."], "structure": {"cell": {"a": 5.32, "b": 8.564, "c": 7.988, "beta": 123.09}, "sites": [["Ni", "4e", 0.173, 0.0509, 0.4003], ["Mo", "4e", 0.3414, 0.6803, 0.5982], ["O", "4e", 0.1069, 0.6498, 0.0326], ["O", "4e", 0.176, 0.5551, 0.391], ["O", "4e", 0.3162, 0.2479, 0.8504], ["O", "4e", 0.413, 0.5785, 0.8188]], "relaxed_in": "r²SCAN+U (U = 2.4 eV on Ni and 2.7 eV on Mo)", "starting_structure": "a calculated one from the Alexandria database"}, "ground_state": {"method": "r²SCAN+U", "program": "dft", "energy_above_hull_meV_per_atom": 30, "magnetic_order": "antiferromagnetic"}, "notes_on_the_results": {"notes": ["It isn't an altermagnet, since a translation takes one spin's atoms to the other's, which makes the two spins' bands the same at every k-point. Of the orders that were searched, the best altermagnet lies 4.1 meV per Ni higher. That compares the best order of each sort on the structure and k-points of the search's rougher runs, and so leaves out what each gains by relaxing.", "The remaining notes are on the crystal's structure and ground state.", "The crystal lies 30 meV per atom above another structure of this formula, one from the Materials Project in space group P2/c."]}}